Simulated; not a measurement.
{"formula": "LiCa2LaTe4", "space_group": "P2/m", "property": "relaxed structure and formation energy", "method": {"name": "r²SCAN+rVV10", "program": "dft"}, "notes": ["A learned potential took the relaxation's first steps, and DFT finished it. No distortion of lower symmetry was looked for, except any that an order of spins or orbitals brings, so the crystal may be unstable against one.", "The values with spin–orbit coupling rest on a further run, with no atom moved. All the others leave it out.", "The hull is built from a list of measured and predicted phases of these elements, in the same method. Most of those were relaxed by a learned potential and then loosely by DFT, which in a few left the potential's cell as it was.", "A label such as Ca1 counts that element's sites, in the structure's order.", "The formation energy is relative to bcc Li, fcc Ca, double hcp La and trigonal Te.", "Our list of phases has no other structure of this formula, so none was compared.", "Without spin–orbit coupling, a narrow gap in r²SCAN+rVV10 of a compound of Sb, Te, Hg or Tl can be too wide as well as too narrow.", "With spin–orbit coupling a gap in r²SCAN+rVV10 is usually too narrow, so it needn't be nearer the real one than the gap without."], "values": {"formation_energy_eV_per_atom": -1.737, "energy_above_hull_meV_per_atom": 36, "cohesive_energy_eV_per_atom": 4.27, "band_gap_eV": 1.19, "gap_is_direct": true, "least_direct_gap_eV": 1.19, "density_g_per_cm3": 4.78, "volume_Å3_per_atom": 31.97, "magnetic_order": "none", "formation_energy_with_spin_orbit_eV_per_atom": -1.729, "band_gap_with_spin_orbit_eV": 0.95, "least_direct_gap_with_spin_orbit_eV": 0.95, "dimensions_of_bonding": 3, "is_polar": false, "nearest_neighbours_Å": {"Li–Te": 3.1, "Ca–Te": 3.13, "La–Te": 3.17}, "neighbours": {"Li": "6 Te (2 at 3.10 and 4 at 3.17 Å) [LiTe₆ octahedron]", "Ca1": "6 Te (2 at 3.13 and 4 at 3.16 Å) [CaTe₆ octahedron]", "Ca2": "6 Te at 3.20 Å [CaTe₆ octahedron]", "La": "6 Te (2 at 3.17 and 4 at 3.21 Å) [LaTe₆ octahedron]", "Te1": "1 Li at 3.10 Å, 3 Ca (2 at 3.16 and 1 at 3.20 Å) and 2 La at 3.21 Å", "Te2": "3 Ca (1 at 3.13 and 2 at 3.20 Å), 1 La at 3.17 Å and 2 Li at 3.17 Å"}, "lowest_mixture_of_other_formulas": [{"formula": "CaTe", "space_group": "Fm-3m", "share_of_atoms": 0.5, "formation_energy_eV_per_atom": -1.927, "structure_is_from": "the Materials Project"}, {"formula": "La2Te3", "space_group": "Pnma", "share_of_atoms": 0.312, "formation_energy_eV_per_atom": -1.885, "structure_is_by_analogy": true}, {"formula": "Li2Te", "space_group": "Fm-3m", "share_of_atoms": 0.188, "formation_energy_eV_per_atom": -1.178, "structure_is_from": "the Materials Project"}], "energy_above_that_mixture_meV_per_atom": 36}, "structure": {"cell": {"a": 7.699, "b": 4.524, "c": 7.768, "beta": 109.02}, "sites": [["Li", "1a", 0, 0, 0], ["Ca", "1f", 0, 0.5, 0.5], ["Ca", "1g", 0.5, 0, 0.5], ["La", "1e", 0.5, 0.5, 0], ["Te", "2m", 0.2423, 0, 0.7502], ["Te", "2n", 0.2464, 0.5, 0.2492]], "relaxed_in": "r²SCAN+rVV10", "before_relaxation": {"source": "a calculated one from the Alexandria database", "space_group": "P2/m", "cell": {"a": 7.735, "b": 4.553, "c": 7.81, "beta": 108.97}, "sites": [["Li", "1a", 0, 0, 0], ["Ca", "1f", 0, 0.5, 0.5], ["Ca", "1g", 0.5, 0, 0.5], ["La", "1e", 0.5, 0.5, 0], ["Te", "2m", 0.2427, 0, 0.7518], ["Te", "2n", 0.2463, 0.5, 0.2481]]}}, "notes_on_the_results": {"notes": ["Through its 6 Te, Li shares edges with 2 Li, 6 Ca and 4 La, and corners with 6 Ca. Through its 6 Te, Ca1 shares edges with 4 Li, 6 Ca and 2 La, and corners with 6 La. Through its 6 Te, Ca2 shares edges with 2 Li, 6 Ca and 4 La, and corners with 6 Li. Through its 6 Te, La shares edges with 4 Li, 6 Ca and 2 La, and corners with 6 Ca.", "No moments survive from a start with parallel spins.", "The band gap is direct, at Γ."], "on_the_method": {"known_error": "On compounds with a large volume per atom in our tests, it missed measured formation enthalpies by 0.06 eV per atom and volumes by 1.7% on average. Its competing phases and elements may have used any of our builds. Put on one zero, their energies agreed within 0.13 meV per atom in nine of ten, but about one magnetic run in fifty ended in another state."}}, "run_times": {"relaxation_and_ground_state": ["The learned potential PET-MAD, first guess at the structure, which DFT may not use (8 atoms): 14 s on 4 vCPUs (Intel Xeon).", "r²SCAN+rVV10 single point, 3 runs (8 atoms): from 7 s (32 k-points) to 15 s (144 k-points) on 4 vCPUs (Intel Xeon), summing to 32 s.", "r²SCAN+rVV10 relaxation (8 atoms, 36 k-points, 4 steps): 8 s on 4 vCPUs (AMD EPYC).", "r²SCAN+rVV10 single point with band energies (8 atoms, 36 k-points, bands at 94 k-points): 9 s on 16 vCPUs (Intel Xeon).", "r²SCAN+rVV10 single point with band energies (8 atoms, 36 k-points, bands at 5 k-points): 4 s on 4 vCPUs (AMD EPYC).", "r²SCAN+rVV10+SOC single point with band energies, 2 runs (8 atoms, 32 k-points): 6 s (bands at 10 k-points) and 11 s (with a search for the band edges over many further k-points) on 16 vCPUs (Intel Xeon).", "Together these used 11 vCPU-minutes."]}}